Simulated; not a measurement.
{"material": "amorphous Si₃₂Ge₉Se₅₉", "family": "infrared chalcogenide glasses", "design": {"base": "Se", "second": "Si", "second_percent": 32, "third": "Ge", "third_percent": 9, "fourth": null, "fourth_percent": 0}, "nominal_atomic_percent": {"Ge": 9.0, "Se": 59.0, "Si": 32.0}, "method": "One cell of this glass, which learned potentials quenched from the melt and DFT then relaxed. One cell's values scatter about the glass's. The melts were cooled under a load, which was chosen to bring six trial glasses near their measured densities. So fast a quench leaves more disorder than a real glass has, and the composition may really crystallise or unmix. VASP then calculated the cells in r²SCAN+rVV10 at one k-point, without spin. A cell counts as relaxed if no force is over 0.15 eV/Å. A learned potential proposes how the ions follow a strain or a field, and directions in which it slides are pinned. That can leave one cell's modulus a fifth too high. The moduli are Voigt's averages, an upper bound. Neighbours are counted within 0.4 Å of the sum of their covalent radii but not across four-membered rings, and their means are over the atoms. The mean bond length averages each kind of bond's median. The formation energy is from the elements' crystals and molecules, whose runs had their own cutoff and k-meshes, with no correction. The electrons' responses are plain r²SCAN's. The spectrum is of independent electrons on a finer mesh, with the empty bands raised by HSE06's shift. Tauc's line is fitted where α is 100,000 to 400,000 per cm. The index is at 1550 nm, from that spectrum alone. The index leaves out the defects' absorption, below the Tauc gap or under 0.25 eV in r²SCAN. A nearly gapless cell's index can be a fifth from the others'.", "check_against_measurements": {"summary": "Against measurements on chalcogenide films and glasses, this method's mean error, and its root-mean-square error in a change, were: density 3% low and 4% (32 cases, and 1 with no value); Young's modulus 14% low and 20% (32 cases); index 7% high and 11% (18 cases); dielectric constant κ 4% high and 24% (8 cases, and 2 with no value); Tauc gap 22% low and 29% (27 cases). Over amorphous materials of all sorts, they were 1% high and 2% for 50 bond lengths, and 1% high and 13% for 53 coordination numbers. Between like materials the Tauc gap did no better than predicting no change. There were too few cases to judge dielectric constant κ. No formation energy or thermal conductivity was compared.", "properties": {"density": {"bar": "met", "least_change_taken_as_resolved": "10%"}, "Young's modulus": {"bar": "missed, with an error in a change of 20%, against a bar of 13% and 44% for predicting no change", "least_change_taken_as_resolved": "22%"}, "refractive index": {"bar": "missed, with an error in a change of 11%, against a bar of 3.5% and 22% for predicting no change", "least_change_taken_as_resolved": "13%"}, "mean bond length": {"bar": "missed, with an error in a change of 2.7% among films, against a bar of 2% and 22% for predicting no change", "least_change_taken_as_resolved": "4%"}, "mean coordination number": {"bar": "missed, with an error in a change of 13% (15% among films), against a bar of 10% and 69% for predicting no change", "least_change_taken_as_resolved": "17%"}}, "failed": {"Tauc gap, between like materials": "an error in a change of 29%, against a bar of 9% and 24% for predicting no change"}}, "atoms_in_the_cell": {"Ge": 9, "Se": 59, "Si": 32}, "density_g_per_cm3": 3.558, "youngs_modulus_gpa": 23.275, "mean_coordination": 2.78, "mean_bond_length_angstrom": 2.346, "formation_energy_ev_per_atom": -0.314, "bulk_modulus_gpa": 16.7, "shear_modulus_gpa": 9.18, "failures": [], "structure_from_the_learned_potential": {"cubic_cell_side_angstrom": 14.244, "positions_angstrom": {"Ge": [[11.182, 5.801, 10.33], [9.165, 6.289, 4.388], [7.574, 6.701, 10.558], [6.785, 9.071, 2.286], [7.6, 9.498, 12.139], [9.834, 12.558, 12.402], [9.526, 3.863, 12.711], [11.058, 4.564, 1.608], [7.952, 10.97, 1.081]], "Se": [[13.805, 12.116, 0.272], [9.285, 12.252, 6.231], [4.285, 14.021, 4.575], [10.256, 1.583, 5.465], [10.322, 10.573, 0.088], [5.554, 5.498, 11.598], [6.131, 1.221, 2.113], [0.922, 13.108, 4.304], [0.531, 5.983, 3.512], [3.675, 12.631, 8.092], [1.074, 10.948, 10.188], [11.325, 4.68, 4.2], [6.208, 13.608, 10.438], [12.275, 9.141, 11.602], [2.237, 7.29, 11.462], [3.517, 7.681, 7.445], [1.187, 0.525, 9.969], [12.312, 13.835, 7.975], [11.919, 4.614, 8.018], [10.071, 7.498, 8.893], [1.553, 2.493, 4.934], [9.349, 0.577, 8.997], [4.02, 12.161, 1.282], [8.346, 12.912, 2.459], [4.682, 8.341, 14.009], [0.983, 9.852, 3.186], [12.151, 7.985, 2.333], [13.134, 1.163, 2.615], [11.699, 11.756, 3.361], [4.445, 1.685, 13.007], [6.707, 6.423, 8.245], [11.984, 10.483, 8.337], [6.116, 2.749, 9.688], [6.518, 10.135, 7.605], [0.021, 1.305, 13.423], [7.391, 4.561, 4.36], [8.98, 10.759, 10.432], [2.462, 1.212, 1.614], [12.428, 7.798, 5.905], [6.337, 4.528, 0.587], [13.742, 5.024, 12.805], [8.113, 9.594, 4.324], [9.407, 2.695, 1.808], [8.94, 4.588, 10.388], [0.104, 7.526, 9.097], [7.93, 1.669, 12.954], [6.891, 11.619, 13.279], [6.762, 0.782, 6.648], [12.077, 12.996, 11.32], [10.922, 14.136, 0.347], [11.208, 2.421, 11.537], [2.945, 4.891, 0.046], [0.938, 5.117, 6.97], [2.451, 3.737, 10.737], [9.154, 6.307, 1.766], [5.202, 9.164, 10.624], [1.002, 10.381, 6.484], [0.963, 7.937, 0.184], [3.65, 7.059, 2.942]], "Si": [[12.277, 0.544, 5.881], [6.158, 2.308, 0.146], [0.035, 1.645, 6.446], [13.36, 2.889, 12.017], [3.152, 9.227, 3.671], [12.638, 6.516, 4.027], [7.859, 11.844, 4.434], [5.506, 12.058, 4.702], [13.345, 6.4, 7.43], [4.218, 14.166, 2.323], [0.378, 14.052, 7.945], [4.887, 10.685, 2.875], [12.934, 13.574, 4.003], [1.037, 0.936, 3.369], [12.813, 13.785, 13.264], [11.702, 12.113, 1.12], [6.107, 1.377, 11.489], [13.992, 3.433, 7.987], [1.75, 5.213, 12.337], [7.956, 4.382, 2.201], [4.467, 7.39, 11.932], [8.977, 0.2, 6.762], [3.034, 7.089, 0.725], [5.495, 8.275, 8.412], [3.105, 9.481, 6.087], [1.497, 11.912, 8.092], [0.496, 2.709, 10.127], [10.742, 9.387, 9.922], [0.204, 7.91, 2.315], [4.679, 11.115, 6.679], [7.089, 0.837, 8.892], [13.533, 9.592, 9.724]]}}, "structure_relaxed_by_dft": {"cubic_cell_side_angstrom": 14.259, "positions_angstrom": {"Ge": [[11.166, 5.768, 10.403], [9.231, 6.353, 4.337], [7.609, 6.7, 10.593], [6.816, 9.065, 2.285], [7.625, 9.454, 12.208], [9.826, 12.562, 12.429], [9.582, 3.87, 12.692], [11.116, 4.512, 1.6], [7.94, 10.972, 1.051]], "Se": [[13.824, 12.168, 0.289], [9.298, 12.296, 6.187], [4.248, 13.98, 4.605], [10.272, 1.634, 5.533], [10.327, 10.588, 0.055], [5.592, 5.507, 11.65], [6.065, 1.303, 2.194], [0.864, 13.084, 4.287], [0.565, 6.01, 3.534], [3.669, 12.672, 8.052], [1.115, 10.943, 10.16], [11.36, 4.675, 4.194], [6.17, 13.649, 10.481], [12.332, 9.138, 11.599], [2.264, 7.291, 11.445], [3.567, 7.668, 7.381], [1.203, 0.512, 9.994], [12.296, 13.882, 8.043], [11.923, 4.601, 8.083], [10.107, 7.478, 8.914], [1.595, 2.404, 5.013], [9.314, 0.532, 9.034], [4.034, 12.179, 1.285], [8.28, 12.941, 2.41], [4.673, 8.38, 14.024], [0.996, 9.883, 3.132], [12.187, 8.0, 2.356], [13.098, 1.204, 2.696], [11.645, 11.784, 3.343], [4.458, 1.706, 13.063], [6.72, 6.418, 8.268], [12.006, 10.496, 8.346], [6.098, 2.761, 9.701], [6.521, 10.145, 7.608], [0.0, 1.339, 13.455], [7.39, 4.706, 4.339], [9.003, 10.721, 10.479], [2.432, 1.21, 1.65], [12.436, 7.797, 5.925], [6.354, 4.557, 0.616], [13.775, 5.035, 12.8], [8.159, 9.642, 4.292], [9.41, 2.686, 1.849], [8.926, 4.543, 10.36], [0.156, 7.544, 9.072], [7.932, 1.688, 12.996], [6.901, 11.634, 13.249], [6.757, 0.777, 6.659], [12.091, 12.991, 11.342], [10.92, 14.161, 0.337], [11.256, 2.461, 11.442], [2.972, 4.909, 0.026], [0.871, 5.091, 6.942], [2.469, 3.724, 10.754], [9.228, 6.308, 1.708], [5.246, 9.155, 10.641], [1.016, 10.402, 6.45], [0.945, 7.925, 0.16], [3.633, 7.085, 2.946]], "Si": [[12.254, 0.508, 5.921], [6.169, 2.328, 0.189], [0.013, 1.586, 6.473], [13.392, 2.901, 12.008], [3.156, 9.264, 3.657], [12.677, 6.513, 4.05], [7.853, 11.886, 4.411], [5.513, 12.056, 4.7], [13.329, 6.402, 7.467], [4.204, 14.18, 2.352], [0.356, 14.046, 7.987], [4.922, 10.693, 2.86], [12.893, 13.579, 4.017], [1.008, 0.909, 3.397], [12.818, 13.824, 13.275], [11.707, 12.138, 1.102], [6.105, 1.408, 11.525], [13.976, 3.401, 7.989], [1.768, 5.224, 12.336], [7.998, 4.415, 2.195], [4.488, 7.393, 11.957], [8.98, 0.217, 6.783], [3.031, 7.113, 0.715], [5.514, 8.27, 8.422], [3.115, 9.496, 6.081], [1.505, 11.92, 8.072], [0.514, 2.7, 10.126], [10.776, 9.378, 9.929], [0.222, 7.915, 2.306], [4.69, 11.122, 6.683], [7.059, 0.84, 8.915], [13.574, 9.594, 9.713]]}}, "run_times": ["melt and quench on a learned NEP in LAMMPS, and an anneal on PET-MAD-S 1.6, 6 runs (100 atoms): 716 to 766 s each on 4 vCPUs (Intel Xeon).", "r²SCAN+rVV10 relaxation in VASP, 6 runs (100 atoms): 360 to 4,807 s each on 16 vCPUs (AMD EPYC, Intel Xeon).", "r²SCAN response to a field in VASP, 2 runs (100 atoms): 914 to 2,368 s each on 16 vCPUs (AMD EPYC, Intel Xeon).", "r²SCAN+rVV10 force constants in VASP, 2 runs (100 atoms): 498 to 630 s each on 16 vCPUs (AMD EPYC, Intel Xeon).", "r²SCAN+rVV10 elastic constants in VASP, 6 runs (100 atoms): 845 to 1,543 s each on 16 vCPUs (AMD EPYC, Intel Xeon).", "HSE06 levels in VASP, 4 runs (100 atoms): 183 to 1,341 s each on 16 vCPUs (AMD EPYC).", "r²SCAN optical spectrum in VASP, 4 runs (100 atoms): 355 to 1,035 s each on 16 vCPUs (AMD EPYC, Intel Xeon).", "r²SCAN response to a field in VASP, with no result, 2 runs: 96 to 141 s each on 16 vCPUs (AMD EPYC)."]}